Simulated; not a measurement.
{"formula": "Ni", "space_group": "Fm-3m", "property": "optical response and colour of a metal", "method": {"name": "r²SCAN", "program": "dft", "known_error": "In our tests on 21 metals, its reflectance near 633 nm missed the measured one by 4 percentage points in the median, but by 19 to 28 in copper, TiN and AuAl₂, and in an earlier test by 38 in VN."}, "notes": ["The spectrum is that of independent particles, without local fields or spin–orbit coupling. The free electrons' damping isn't calculated, but taken as 0.1 eV. The transitions between bands are smeared by 0.1 eV, and their lifetimes, which would smooth peaks and dips, are left out.", "A reflectance is a flat surface's at normal incidence, and the colour is that of its mirror reflection in daylight. They and ε are means over polarisations. The film is free-standing and has that mean ε, and the sunlight is AM1.5G. The sphere is far smaller than the wavelength, and a value for a range is a mean over photon energy. The dip is the lowest clear local minimum from 390 to 750 nm, and its place is only rough.", "These are the figures of the magnetic order that is given, and can change much with that order. The plasma energy and colour can be far off if the moments are false.", "The lowest plasmon is taken as the first energy at which ε₁ rises through zero with an ε₂ under 2, or under 5 if that zero is sharp. The strongest peak of energy loss can lie far higher.", "The remaining notes are on the crystal's structure and ground state.", "r²SCAN can give a metal moments that are too large, or that the real one lacks, and can choose the wrong order."], "caution": "The crystal's structure or ground state is in some doubt; see the notes after the results.", "structure": {"cell": {"a": 3.478}, "sites": [["Ni", "4a", 0, 0, 0]], "relaxed_in": "r²SCAN", "starting_structure": "a measured one from the Crystallography Open Database"}, "values": {"unscreened_plasma_energy_of_free_electrons_eV": 7.79, "lowest_plasmon_eV": 5.11, "interband_onset_eV": null, "reflectance_percent": {"450 nm": 71, "550 nm": 69, "633 nm": 68, "650 nm": 69}, "permittivity_at_633_nm": {"ε1": -13, "ε2": 23}, "dip_in_reflectance": {"wavelength_nm": 580, "reflectance_percent": 67}, "interband_ε2": {"0.5 eV": 30, "0.75 eV": 26, "1 eV": 24, "1.25 eV": 34, "1.5 eV": 28, "2 eV": 22, "3 eV": 9.1, "5 eV": 3.2}, "plasmonic_quality_−ε1/ε2_at_633_nm": 0.58, "colour_CIELAB": {"L*": 87, "a*": -2, "b*": -2, "C*": 3}, "sunlight_absorbed_by_an_opaque_piece_percent": 26, "daylight_through_a_10_nm_film_percent": 17, "absorption_of_a_small_sphere_in_water_um2_per_um3": {"400 to 700 nm": 13, "700 to 1350 nm": 3.5}, "mean_interband_ε2_from_800_to_2500_nm": 29}, "measured": ["Measured: plasma energy 4.9 eV.", "Measured: plasma energy 4.88 eV (Drude fit by eye to infrared optical constants)."], "ground_state": {"method": "r²SCAN", "program": "dft", "energy_above_hull_meV_per_atom": 0, "magnetic_order": "ferromagnetic"}, "notes_on_the_results": {"notes": ["With the transitions between bands, the lowest plasmon lies at 5.11 eV, where the mean ε₁ rises through zero and ε₂, with the free electrons' part, is 3.5. With such a loss a zero counts only if its width is under a fifth of its energy, and this one's is 0.91 eV.", "Up to 8 eV, the mean ε₂ of the transitions between bands has local peaks of 34 at 1.3 eV and 8.4 at 6.2 eV. It is already over 1 at 0.3 eV, the lowest energy that is looked at, so no onset is given. A clear window, in which it stays under 1 just above the plasmon, is looked for only where the plasmon lies under 5 eV.", "Between 0.5 and 5 eV, a small sphere of it in water absorbs with its most prominent peak at 4.71 eV, where its cross-section for each volume is 125 μm² per μm³ and ε is −2.4 + 3.7i. The sphere's plasmon needs ε₁ near −3.5 and a small ε₂.", "The remaining notes are on the crystal's structure and ground state.", "Only estimates put some other structures of this formula higher, so one may still be lower. They rest partly on a stored DFT result in the DFT code's r²SCAN, and partly on a structure that a learned potential relaxed, and DFT didn't."]}, "run_times": {"this_property": ["r²SCAN single point with independent-particle optics (1 atom, 27×27×27 k-mesh, 10 empty bands, spin-polarised): 63 s on 4 vCPUs (AMD EPYC)."]}}